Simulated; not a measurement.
{"formula": "C14H16FeN2O6", "space_group": "P2_1/c", "property": "band gap and magnetic moments under pressure", "method": {"name": "r²SCAN+rVV10, from cells of slightly less and more volume with the shape and atoms relaxed, at 0 K", "program": "dft", "known_error": "In our tests of r²SCAN on nine mostly stiff crystals without moments, the gap's dE/d ln V was on average 1.0 eV from the measured one and its dE/dP 7 meV per GPa, though a soft crystal's error per GPa can be many times that, and those tests say nothing of a magnet's slopes."}, "notes": ["Its molecules, chains or layers are only weakly bound to one another, so the modulus, and any slope per GPa, is rough.", "The remaining notes are on the crystal's structure and ground state.", "Without a U, the gap in r²SCAN+rVV10 of a compound with moments on an open d shell can be several times too narrow.", "r²SCAN+rVV10 can choose the wrong magnetic order, or give one to a crystal that really has none."], "caution": "Some of these results are doubtful; see the notes after them.", "structure": {"cell": {"a": 9.113, "b": 8.41, "c": 11.056, "beta": 124.83}, "sites": [["N", "4e", 0.2579, 0.0696, 0.0554], ["H", "4e", 0.0183, 0.1542, 0.2004], ["H", "4e", 0.0899, 0.5151, 0.7872], ["H", "4e", 0.1504, 0.1779, 0.8548], ["H", "4e", 0.1754, 0.0441, 0.64], ["H", "4e", 0.2792, 0.7044, 0.3438], ["H", "4e", 0.3014, 0.0426, 0.5648], ["H", "4e", 0.3898, 0.5335, 0.7611], ["H", "4e", 0.4413, 0.2283, 0.4113], ["Fe", "2a", 0, 0, 0], ["C", "4e", 0.1456, 0.6676, 0.0241], ["C", "4e", 0.2615, 0.5298, 0.1231], ["C", "4e", 0.2735, 0.153, 0.9602], ["C", "4e", 0.4085, 0.6668, 0.3714], ["C", "4e", 0.408, 0.0346, 0.1873], ["C", "4e", 0.4223, 0.5797, 0.2707], ["C", "4e", 0.437, 0.2045, -0.0071], ["O", "4e", 0.0895, 0.0583, 0.2172], ["O", "4e", 0.0962, 0.6672, 0.8914], ["O", "4e", 0.1028, 0.7277, 0.5797]], "relaxed_in": "r²SCAN+rVV10", "starting_structure": "a measured one from the Crystallography Open Database"}, "values": {"gap_slope_with_pressure_meV_per_GPa": -29.4, "gap_slope_with_log_volume_eV": 0.55, "least_direct_gap_slope_with_log_volume_eV": 0.23, "log_moment_slope_with_log_volume": -0.04, "hydrostatic_bulk_modulus_GPa": 18.8}, "ground_state": {"method": "r²SCAN+rVV10", "program": "dft", "energy_above_hull_meV_per_atom": 154, "band_gap_eV": 1.11, "magnetic_order": "ferromagnetic", "kind_of_order_is_decided_in_this_method": false}, "notes_on_the_results": {"notes": ["With 2% less and more volume (steps of 0.02 in ln V), and the shape and atoms relaxed, in the same magnetic order, the pressure changes by +0.40 and −0.35 GPa, which is a bulk modulus of 18.8 GPa. Each 1% of volume changes a by 0.31%, b by 0.60% and c by 0.42%, and the angles too.", "The r²SCAN+rVV10 gap changes by −11 meV when squeezed and by +11 meV when stretched, so dE/d ln V is 0.55 eV and dE/dP is −29.4 meV per GPa.", "The least direct gap changes by −4 meV when squeezed and by +5 meV when stretched, so its dE/d ln V is 0.23 eV and its dE/dP is −12.2 meV per GPa.", "The integral of the spin density's size, which is 0.11 μB per atom, changes by +0.06% when squeezed and by −0.08% when stretched, so d ln m/d ln V is −0.04. The net moment doesn't change.", "A slope of under 1 eV in the volume is within the method's error, so even its sign is unsure.", "The remaining notes are on the crystal's structure and ground state.", "The magnetic order is undecided, since the lowest states are too close to rank with confidence.", "The gap depends on the order: in r²SCAN+rVV10 and on the same k-points, another state, with opposed spins and no net moment, has a gap that is 0.09 eV wider."]}, "run_times": {"this_property": ["r²SCAN+rVV10 relaxation in a fixed cell, 9 runs (78 atoms, 60 k-points, spin-polarised): from 35 s (1 step) to 3.5 min (9 steps) on 16 vCPUs (AMD EPYC), summing to 21 min.", "r²SCAN+rVV10 single point with band energies, 3 runs (78 atoms, 60 k-points, spin-polarised): from 57 s (bands at 24 k-points) to 80 s (bands at 43 k-points) on 16 vCPUs (AMD EPYC), summing to 3.4 min.", "Together these used 6.4 vCPU-hours."]}}